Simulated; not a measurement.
{"formula": "Pb2Nb2O3(SeO3)4", "space_group": "C2/c", "property": "the gap and the moments in a hybrid functional", "method": {"name": "a hybrid functional, starting from the crystal as relaxed in r²SCAN", "program": "dft", "settings": {"hybrid": "r2SCANh"}, "run_in": "r²SCANh", "as_run": ["The DFT code calculated the crystal as relaxed in r²SCAN, with no atom moved, in r²SCANh, which has 10% exact exchange at every range, with the rest of exchange and correlation from r²SCAN."], "in_general": "Bands and any moments are made self-consistent in the hybrid from the ground state's magnetic order, with atoms held and without spin–orbit coupling. The less a crystal screens, the more exact exchange it needs. In our tests against 125 nonmagnetic solids' measured gaps, HSE06 was mostly nearer where PBE0 gave under 5 eV, which averaged 0.5 too wide. PBE0 was nearer above. Beyond 6.5 eV both fell short. The DFT code gives the levels and the moments, and our own scripts find the band edges among them.", "caveats": ["Spin–orbit coupling, which is left out, may narrow this gap. In our tests on 186 insulators with lead, pooled over methods from PBE and r²SCAN to hybrids and G₀W₀, it took 0.3 eV off the gap in the median, and up to 1.4."]}, "notes": ["The DFT code calculated the crystal as relaxed in r²SCAN, with no atom moved, in r²SCANh, which has 10% exact exchange at every range, with the rest of exchange and correlation from r²SCAN."], "values": {"band_gap_by_r²SCANh_in_eV": 3.75}, "structure": {"cell": {"a": 26.686, "b": 7.062, "c": 7.706, "beta": 94.37}, "sites": [["Pb", "8f", 0.2033, 0.1111, 0.3125], ["Nb", "8f", 0.071, 0.492, 0.2385], ["Se", "8f", 0.0797, 0.0754, 0.5147], ["Se", "8f", 0.1888, 0.3911, 0.9384], ["O", "4e", 0, 0.4974, 0.25], ["O", "8f", 0.0747, 0.2286, 0.6891], ["O", "8f", 0.0754, 0.2236, 0.3363], ["O", "8f", 0.0753, 0.4259, 0.0149], ["O", "8f", 0.1407, 0.0221, 0.5307], ["O", "8f", 0.1485, 0.4957, 0.2866], ["O", "8f", 0.217, 0.2343, 0.813], ["O", "8f", 0.2339, 0.4373, 0.4515]], "relaxed_in": "r²SCAN", "starting_structure": "a measured one from the Crystallography Open Database"}, "notes_on_the_results": {"notes": ["Band gap (r²SCANh): 3.75 eV, indirect, from a point near k = (0.47, 0.42, −0.15) to a point near k = (0, 0.25, 0). At their nearest, the two edges' k-points lie 0.22 Å⁻¹ apart. The least direct gap is 3.77 eV, at a point near k = (0.13, 0.37, −0.08). Spin–orbit coupling, which is left out, may narrow this gap. In our tests on 186 insulators with lead, pooled over methods from PBE and r²SCAN to hybrids and G₀W₀, it took 0.3 eV off the gap in the median, and up to 1.4. r²SCAN's own gap is 3.05 eV, and its least direct gap is 3.08 eV. Here k is in the reciprocal axes of the conventional cell."]}, "run_times": {"this_calculation": ["r²SCANh single point with band energies (46 atoms, 9 k-points, bands at 9 k-points): 2.4 min on 32 vCPUs (AMD EPYC)."]}}